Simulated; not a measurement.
{"formula": "BaRhSn", "space_group": "P4/nmm", "property": "electric field gradients and quadrupole couplings", "method": {"name": "r²SCAN", "program": "dft", "known_error": "In our tests on 74 crystals, 83 quadrupole couplings of various elements lay typically 10% from the measured ones, and within 25% four times in five, though small ones can be far off."}, "notes": ["The gradients are for atoms at rest. Vzz is the tensor's principal value of largest size. A coupling is the size of eQVzz/h, for the isotope's tabulated quadrupole moment Q (Stone, IAEA, INDC(NDS)-0833, 2021).", "Spin–orbit coupling is left out, which can move the gradients at and beside Sn. In our tests it moved some heavy elements' by next to nothing, and Bi's in Bi₂Se₃ by over half."], "caution": "Some of these results are doubtful; see the notes after them.", "structure": {"origin_choice": 2, "cell": {"a": 4.594, "c": 8.283}, "sites": [["Ba", "2c", 0.25, 0.25, 0.3116], ["Rh", "2a", 0.75, 0.25, 0], ["Sn", "2c", 0.25, 0.25, 0.8358]], "relaxed_in": "r²SCAN", "starting_structure": "a calculated one from the Alexandria database"}, "values": {"sites": {"Ba": {"Vzz_1e21_V_per_m2": -1.37, "asymmetry": 0.0, "Vzz_axis": "along c", "isotope": "137Ba", "quadrupole_coupling_size_MHz": 7.8, "highest_NQR_line_MHz": 3.9}, "Rh": {"Vzz_1e21_V_per_m2": -3.04, "asymmetry": 0.0}, "Sn": {"Vzz_1e21_V_per_m2": -1.24, "asymmetry": 0.0}}}, "ground_state": {"method": "r²SCAN", "program": "dft", "energy_above_hull_meV_per_atom": 32, "magnetic_order": "none"}, "notes_on_the_results": {"notes": ["At Rh and Sn, a coarser mesh of k-points may change the gradient by up to a quarter, or by 0.04 × 10²¹ V/m² where it is small.", "The remaining notes are on the crystal's structure and ground state.", "The crystal lies 32 meV per atom above another structure of this formula, one from OQMD in space group P2_1/c."]}, "run_times": {"this_property": ["r²SCAN single point with electric field gradients (6 atoms, 2,250 k-points): 7 s on 16 vCPUs (AMD EPYC).", "r²SCAN single point with electric field gradients (6 atoms, 1,152 k-points): 26 s on 4 vCPUs (Intel Xeon).", "Together these used 3.6 vCPU-minutes."]}}